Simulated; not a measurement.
{"formula": "USbN", "space_group": "P4/nmm", "property": "band gap", "method": {"name": "HSE06, without phonons or spin–orbit coupling", "program": "dft", "known_error": "In our tests HSE06 left no gap in two magnets that are measured to have one of about 1 eV or more."}, "notes": ["The calculation keeps the crystal's symmetry, so it could miss a gap that needs orbitals or charges to order, or atoms to pair.", "The remaining notes are on the crystal's structure and ground state.", "A partly filled 5f shell has several states in r²SCAN, and a calculation can end in one that is up to 0.1 eV per atom above the lowest, with another gap and another ranking of the magnetic orders. In our tests, r²SCAN's volumes for metals with moments on uranium ran from 4% too small to 7% too large. In our tests against measurement, r²SCAN bound U₂N₃ too strongly, by 0.12 to 0.15 eV per atom, though it had UN's formation energy right.", "DFT can miss strong correlation in the 5f bands of uranium, so the real states at the Fermi level may be quite different.", "r²SCAN can give a metal moments that are too large, or that the real one lacks, and can choose the wrong order."], "caution": "Some of these results are doubtful; see the notes after them.", "structure": {"origin_choice": 2, "cell": {"a": 3.923, "c": 7.615}, "sites": [["U", "2c", 0.25, 0.25, 0.1487], ["Sb", "2c", 0.25, 0.25, 0.5978], ["N", "2a", 0.75, 0.25, 0]], "relaxed_in": "r²SCAN", "starting_structure": "a calculated one from the Alexandria database"}, "values": {"band_gap_eV": 0.0}, "ground_state": {"method": "r²SCAN", "program": "dft", "energy_above_hull_meV_per_atom": 65, "band_gap_eV": 0.0, "band_gap_with_spin_orbit_eV": 0.0, "magnetic_order": "antiferromagnetic"}, "notes_on_the_results": {"notes": ["HSE06's state is the lower of two that were found with the d or f orbitals filled differently, by 31 meV per atom.", "The remaining notes are on the crystal's structure and ground state.", "The ground state's moments on uranium are the spins alone, without the orbital moments that spin–orbit coupling brings. The real moments on uranium, and their order, may be quite different, and in many such metals they vanish.", "Spin–orbit coupling takes the ground state's density of states at the Fermi level from 0.74 to 1.05 per eV per atom. So large a change may come from a sharp peak, and is then unreliable."]}, "run_times": {"this_property": ["HSE06 single point with band energies (12 atoms, 98 k-points, bands at 8 k-points, spin-polarised): 12 min on 16 vCPUs (Intel Xeon).", "HSE06 single point with band energies, 3 runs (12 atoms, 98 k-points, bands at 8 k-points, spin-polarised): 5.8 to 12 min each on 32 vCPUs (Intel Xeon), summing to 24 min.", "PBEsol+U single point, 3 runs (12 atoms, 16 k-points, spin-polarised): 11 to 28 s each on 4 vCPUs (Intel Xeon), summing to 54 s.", "PBEsol+U search for the lowest filling of the orbitals (12 atoms, 16 k-points, spin-polarised, light settings): 7.3 min on 4 vCPUs (Intel Xeon).", "Together these used 17 vCPU-hours."]}}